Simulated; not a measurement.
{"formula": "Ba2Ag3AuGa4", "space_group": "P-4m2", "property": "Bader charges", "method": {"name": "r²SCAN, with Bader's analysis of the density", "program": "our DFT code", "known_error": "In our tests on over 100 crystals, our DFT code's and VASP's mean charges of an element differed by 0.01 e in the median, and by about 0.3 e at most, in perchlorates, where our DFT code's match a calculation with all the electrons."}, "notes": ["Sites are numbered by element in the order of the structure's list, and are given only where an element's atoms differ by 0.05 e or more.", "A Bader charge is not an oxidation state: in a salt it's usually smaller, and in an alloy it also counts how the atoms share the space.", "Our own script averages the atoms' charges, and gives any maximum of the density on a bond between two like atoms of a non-metal or metalloid to those atoms.", "Electrons between the atoms, as in an electride, count as an atom's unless the density has a maximum there.", "The values leave out spin–orbit coupling."], "structure": {"cell": {"a": 4.659, "c": 10.762}, "sites": [["Ba", "2g", 0, 0.5, 0.2516], ["Ag", "1a", 0, 0, 0], ["Ag", "2g", 0, 0.5, 0.6282], ["Au", "1b", 0.5, 0.5, 0], ["Ga", "1c", 0.5, 0.5, 0.5], ["Ga", "1d", 0, 0, 0.5], ["Ga", "2g", 0, 0.5, 0.8829]], "relaxed_in": "r²SCAN", "starting_structure": "a calculated one from the Alexandria database"}, "values": {"mean_charges_e": {"Ba": 1.29, "Ag": -0.58, "Au": -0.94, "Ga": 0.02}, "charges_of_unlike_sites_e": {"Ag1": -0.42, "Ag2": -0.65, "Ga1": -0.06, "Ga2": -0.06, "Ga3": 0.1}, "mean_basin_volumes_Å3": {"Ba": 26.5, "Ag": 24.3, "Au": 26.9, "Ga": 20.3}}, "ground_state": {"method": "r²SCAN", "program": "our DFT code", "energy_above_hull_meV_per_atom": 67, "magnetic_order": "none"}, "run_times": {"this_property": ["Our DFT code, r²SCAN single point with Bader charges (10 atoms, 384 k-points): 29 s on 4 vCPUs (AMD EPYC)."]}}